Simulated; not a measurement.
{"formula": "Y3PtAl3Sn2", "space_group": "P-62m", "property": "electric field gradients and quadrupole couplings", "method": {"name": "r²SCAN", "program": "dft", "known_error": "These runs use's own PAW data, which differ from the ground state's."}, "notes": ["The gradients are for atoms at rest. Vzz is the tensor's principal value of largest size. A coupling is the size of eQVzz/h, for the isotope's tabulated quadrupole moment Q (Stone, IAEA, INDC(NDS)-0833, 2021).", "Spin–orbit coupling is left out, which can move the gradients at and beside Pt and Sn. In our tests it moved some heavy elements' by next to nothing, and Bi's in Bi₂Se₃ by over half.", "We haven't compared a gradient at Pt with measurement, so the known error doesn't cover it."], "caution": "Some of these results are doubtful; see the notes after them.", "structure": {"cell": {"a": 7.249, "c": 4.333}, "sites": [["Y", "3f", 0.3995, 0, 0], ["Pt", "1a", 0, 0, 0], ["Al", "3g", 0.7791, 0, 0.5], ["Sn", "2d", "1/3", "2/3", 0.5]], "relaxed_in": "r²SCAN", "starting_structure": "a calculated one from the Alexandria database"}, "values": {"sites": {"Y": {"Vzz_1e21_V_per_m2": 1.14, "asymmetry": 0.28}, "Pt": {"Vzz_1e21_V_per_m2": -1.71, "asymmetry": 0.0, "Vzz_axis": "along c"}, "Al": {"Vzz_1e21_V_per_m2": -1.79, "asymmetry": 0.21, "isotope": "27Al", "quadrupole_coupling_size_MHz": 6.34, "highest_NQR_line_MHz": 1.88}, "Sn": {"Vzz_1e21_V_per_m2": -17.3, "asymmetry": 0.0}}}, "ground_state": {"method": "r²SCAN", "program": "dft", "energy_above_hull_meV_per_atom": 48, "magnetic_order": "none"}, "notes_on_the_results": {"notes": ["By Löwdin's projections in the DFT code, Pt's d orbitals hold 8.96 electrons, and dxy + dx²−y² − (dxz + dyz)/2 − dz² is +0.09, with z along the axis of Vzz. These counts move charge from anions to cations, so they compare only between sites with like neighbours, and to about 0.03 electron. A positive imbalance makes Vzz more positive, but uneven p orbitals, which aren't counted, often outweigh it.", "The gradient at Pt is what is left of large parts that cancel.", "At Y, Al and Sn, a coarser mesh of k-points may change the gradient by up to a quarter, or by 0.04 × 10²¹ V/m² where it is small."]}, "run_times": {"this_property": ["r²SCAN single point with electric field gradients (9 atoms, 2,736 k-points): 1.7 min on 4 vCPUs (Intel Xeon).", "r²SCAN single point with electric field gradients on a coarser k-mesh as a check (9 atoms, 1,215 k-points): 70 s on 4 vCPUs (Intel Xeon).", "r²SCAN single point (9 atoms, 588 k-points): 26 s on 4 vCPUs (AMD EPYC).", "Together these used 13 vCPU-minutes."]}}